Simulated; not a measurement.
{"formula": "Pb5Zr2Ti3O15", "space_group": "Pmm2", "property": "spontaneous polarisation and its reversal", "method": {"name": "r²SCAN, by the Berry phase along a path from a relaxed non-polar structure, at 0 K", "program": "The DFT code, with our own scripts for that structure, the path, the branch and the barrier", "known_error": "In our tests on 22 ferroelectric phases, the polarisation at 0 K was typically 28% from the one measured at finite temperature and usually too high, by half or more in all five with barriers under 5 meV per atom. At worst it was 6.6 times the measured one in SrBi₂Ta₂O₉ and 3.5 times in Sn₂P₂S₆, or 1.9 and 2.3 times other published values, which we took up only after seeing those misses. No measurement tests the barrier or the field."}, "notes": ["The polarisation is the change from the reference, a non-polar structure halfway to the reversed crystal, on the one branch that the Berry phase follows over 7 points of a path from there to the crystal, which are interpolated and not relaxed. It is the charge that this route carries, and one that moves other atoms, or turns whole molecules, can give another size or the opposite sign.", "The reference was relaxed with its symmetry held, and is given with its own axes, origin and order of sites.", "The shifts of the crystal's sites run from the reference to the crystal, and are measured from the mean of the O atoms.", "The reference is the top of the path. Another route could be easier.", "The ideal field comes from the path's steepest slope of the energy against the polarisation, with the whole crystal turning over at once. Real crystals switch at far lower fields, by moving the walls between domains, if they don't break down first.", "Where a cation has a lone pair, as Pb, Bi and Sn can, r²SCAN can greatly overstate the polar distortion, as it did in PbTiO₃ and Sn₂P₂S₆.", "The values leave out spin–orbit coupling.", "The remaining notes are on the crystal's structure and ground state.", "The gap in r²SCAN is typically 20 to 30% too narrow, by our tests."], "caution": "Some of these results are doubtful; see the notes after them.", "structure": {"cell": {"a": 3.986, "b": 19.749, "c": 4.356}, "sites": [["Pb", "1a", 0, 0, 0], ["Pb", "2g", 0, 0.2096, -0.0001], ["Pb", "2g", 0, 0.4034, -0.0016], ["Zr", "2h", 0.5, 0.1049, 0.4406], ["Ti", "1d", 0.5, 0.5, 0.447], ["Ti", "2h", 0.5, 0.3066, 0.4475], ["O", "1b", 0, 0.5, 0.3573], ["O", "1c", 0.5, 0, 0.3588], ["O", "1d", 0.5, 0.5, 0.8467], ["O", "2g", 0, 0.1051, 0.3404], ["O", "2g", 0, 0.3064, 0.3561], ["O", "2h", 0.5, 0.1039, 0.89], ["O", "2h", 0.5, 0.2108, 0.3495], ["O", "2h", 0.5, 0.3062, 0.8479], ["O", "2h", 0.5, 0.4034, 0.3455]], "relaxed_in": "r²SCAN", "starting_structure": "a calculated one from the Materials Project"}, "values": {"spontaneous_polarisation_μC_per_cm2": 97.8, "switching_barrier_upper_bound_meV_per_atom": 44.9, "polar_well_depth_upper_bound_meV_per_atom": 44.9, "ideal_switching_field_upper_bound_MV_per_cm": 8.3, "its_components_along_the_axes_μC_per_cm2": {"c": 97.8}, "quanta_between_branches_μC_per_cm2": {"c": 20.4}, "shifts_along_the_polarisation_Å": {"Pb1": 0.63, "Pb2": 0.63, "Pb3": 0.63, "Zr": 0.37, "Ti1": 0.4, "Ti2": 0.4, "O1": 0.01, "O2": 0.02, "O3": -0.04, "O4": -0.06, "O5": 0.01, "O6": 0.15, "O7": -0.02, "O8": -0.03, "O9": -0.04}, "reference_band_gap_eV": 1.99, "reference_energy_above_the_crystal_meV_per_atom": 44.9, "reference_structure": {"space_group": "Pmmm", "cell": {"a": 4.028, "b": 4.042, "c": 20.117}, "sites": [["Pb", "1a", 0, 0, 0], ["Pb", "2q", 0, 0, 0.2154], ["Pb", "2q", 0, 0, 0.4052], ["Zr", "2t", 0.5, 0.5, 0.1049], ["Ti", "1h", 0.5, 0.5, 0.5], ["Ti", "2t", 0.5, 0.5, 0.3066], ["O", "1d", 0.5, 0, 0.5], ["O", "1f", 0.5, 0.5, 0], ["O", "1g", 0, 0.5, 0.5], ["O", "2r", 0, 0.5, 0.1147], ["O", "2r", 0, 0.5, 0.3076], ["O", "2s", 0.5, 0, 0.0965], ["O", "2s", 0.5, 0, 0.3068], ["O", "2t", 0.5, 0.5, 0.2127], ["O", "2t", 0.5, 0.5, 0.4042]]}}, "measured": ["Measured on PbZr0.4Ti0.6O3 (alloy, P4mm): spontaneous polarisation 65 μC/cm² (along [001], remanent, at zero field, epitaxial 600 nm film on SrTiO3 (100), polarization loop).", "Measured on PbZr0.4Ti0.6O3 (alloy, P4mm): spontaneous polarisation 66 μC/cm² (along c, remanent, zero field, epitaxial film on SrTiO3 (100))."], "ground_state": {"method": "r²SCAN", "program": "dft", "energy_above_hull_meV_per_atom": 27, "magnetic_order": "none"}, "notes_on_the_results": {"notes": ["The path has a gap at every point that was calculated.", "The search went on to far references, which take a large shear, or a shift of over 1.2 Å for some atom or 0.56 Å as a root mean square, but any that DFT was given couldn't be relaxed, or changed too far as it relaxed."]}, "run_times": {"this_property": ["r²SCAN relaxation, 5 runs (25 atoms): from 10 s (30 k-points, 2 steps) to 59 s (216 k-points, 8 steps) on 16 vCPUs (AMD EPYC), summing to 2.4 min.", "r²SCAN single point (25 atoms, 128 k-points): 11 s on 16 vCPUs (AMD EPYC).", "r²SCAN single point with band energies, 2 runs (25 atoms, 30 k-points): 7 s (bands at 26 k-points) and 17 s (bands at 60 k-points) on 16 vCPUs (AMD EPYC).", "r²SCAN single point with Berry-phase polarisation, 7 runs (25 atoms, 98 k-points): 2.2 to 3.4 min each on 4 vCPUs (AMD EPYC), summing to 22 min.", "r²SCAN relaxation, unconverged (25 atoms, 30 k-points, 30 steps): 87 s on 16 vCPUs (AMD EPYC).", "Together these used 2.6 vCPU-hours."]}}